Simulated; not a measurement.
{"formula": "Cu2Ga2Se7Cl8", "space_group": "C2/c", "property": "one free layer's structure and bands, and the energy to peel it off the crystal", "method": {"name": "r²SCAN+rVV10, with HSE06 for the gap that is marked so", "program": "dft", "known_error": "In our tests its exfoliation energies lay within the wide scatter of measurements for three crystals and 35% under the one measurement for a fourth, the gaps of 11 monolayers were on average a fifth narrower than tunnelling spectra give on a substrate (which itself narrows them), and the ionisation energies of three dichalcogenides were within 0.15 eV of the usual values on a substrate, so that with the narrow gaps their affinities came out 0.4 to 0.6 eV too large, while wide-gap BN's ionisation energy was 1.5 eV too small. Those tests were all without HSE06."}, "notes": ["Energies are for each Å² that the layer has in the crystal.", "Here k is in the reciprocal vectors of the layer's cell.", "The layer's values leave out spin–orbit coupling.", "The shortest contact between the crystal's layers is Se–Cl.", "The layer was relaxed with about 14 Å of vacuum between its images, keeping its symmetry, and wasn't tested for distortions or unstable vibrations. Its cell is converged to about 0.3% by its stress, with any steps made between relaxations in fixed cells.", "The space group and the ground state are the bulk crystal's, as are the sizes of the errors in the later notes, though their warnings about the method hold for the layer too.", "The remaining notes are on the crystal's structure and ground state.", "r²SCAN+rVV10 puts Cu's and Ag's filled d levels too high, so such a compound's gap is typically 1 to 2 eV too narrow, and can close."], "caution": "Some of these results are doubtful; see the notes after them.", "structure": {"free_layer": {"layer_group_in_its_standard_setting": "p112/a", "cell": {"a": 9.14, "b": 14.517, "gamma": 96.94}, "columns": ["element", "x", "y", "height_Å"], "atoms": [["Cu", 0.63, 0.1292, -2.048], ["Cu", 0.87, 0.3708, -2.048], ["Cu", 0.13, 0.6292, 2.048], ["Cu", 0.37, 0.8708, 2.048], ["Ga", 0.2334, 0.4993, -1.233], ["Ga", 0.2666, 0.0007, -1.233], ["Ga", 0.7334, 0.9993, 1.233], ["Ga", 0.7666, 0.5007, 1.233], ["Se", 0.75, 0.25, -5.054], ["Se", 0.1638, 0.3023, -3.801], ["Se", 0.3362, 0.1977, -3.801], ["Se", 0.6719, 0.3599, -3.583], ["Se", 0.8281, 0.1401, -3.583], ["Se", 0.503, 0.2606, -2.171], ["Se", 0.997, 0.2394, -2.171], ["Se", 0.003, 0.7606, 2.171], ["Se", 0.497, 0.7394, 2.171], ["Se", 0.1719, 0.8599, 3.583], ["Se", 0.3281, 0.6401, 3.583], ["Se", 0.6638, 0.8023, 3.801], ["Se", 0.8362, 0.6977, 3.801], ["Se", 0.25, 0.75, 5.054], ["Cl", 0.0755, 0.9853, -2.507], ["Cl", 0.4245, 0.5147, -2.507], ["Cl", 0.0274, 0.5052, -2.432], ["Cl", 0.4726, 0.9948, -2.432], ["Cl", 0.245, 0.6294, -0.033], ["Cl", 0.255, 0.8706, -0.033], ["Cl", 0.2071, 0.3767, -0.009], ["Cl", 0.2929, 0.1233, -0.009], ["Cl", 0.7071, 0.8767, 0.009], ["Cl", 0.7929, 0.6233, 0.009], ["Cl", 0.745, 0.1294, 0.033], ["Cl", 0.755, 0.3706, 0.033], ["Cl", 0.5274, 0.0052, 2.432], ["Cl", 0.9726, 0.4948, 2.432], ["Cl", 0.5755, 0.4853, 2.507], ["Cl", 0.9245, 0.0147, 2.507]], "relaxed_in": "r²SCAN+rVV10"}, "bulk_crystal": {"cell": {"a": 9.094, "b": 16.108, "c": 14.353, "beta": 101.56}, "sites": [["Cu", "8f", 0.1374, 0.1069, 0.3722], ["Ga", "8f", 0.0025, 0.3098, 0.4997], ["Se", "4e", 0, 0.9182, 0.25], ["Se", "8f", 0.0586, 0.0102, 0.1362], ["Se", "8f", 0.0805, 0.5045, 0.6964], ["Se", "8f", 0.2465, 0.0972, 0.237], ["Cl", "8f", 0.0048, 0.2345, 0.3705], ["Cl", "8f", 0.0751, 0.2434, 0.6313], ["Cl", "8f", 0.1816, 0.4029, 0.4898], ["Cl", "8f", 0.2136, 0.3691, 0.0163]], "relaxed_in": "r²SCAN+rVV10", "starting_structure": "a calculated one from the Materials Cloud three-dimensional crystals database, as copied in the data set Massive Atomic Diversity"}}, "values": {"exfoliation_energy_meV_per_Å2": 16.4, "exfoliation_energy_meV_per_atom": 55, "layer_band_gap_eV": 1.83, "layer_gap_is_direct": true, "layer_valence_top_at": "k = (0.5, −0.5)", "layer_conduction_bottom_at": "k = (0.5, −0.5)", "layer_band_gap_hse06_eV": 2.74, "layer_ionisation_energy_eV": 5.83, "layer_electron_affinity_eV": 4.0, "layer_magnetic_order": "none", "layer_thickness_between_outermost_nuclei_Å": 10.11, "layer_strain_when_freed_percent": {"least": -2.6, "greatest": 5.7}, "layer_spacing_in_the_crystal_Å": 8.05, "shortest_contact_between_layers_Å": 3.26}, "ground_state": {"method": "r²SCAN+rVV10", "program": "dft", "energy_above_hull_meV_per_atom": 0, "magnetic_order": "none"}, "notes_on_the_results": {"notes": ["The layer changes its shape when it's freed, with atoms moving by up to 0.7 Å.", "Where the edges lie is less sure than the gap, since other valleys may come close.", "In HSE06, by the DFT code, at the same positions and without spin–orbit coupling, the layer's gap is 2.74 eV, direct or nearly so. The crystal's gap in HSE06 is 2.68 eV."]}, "run_times": {"this_property": ["r²SCAN+rVV10 single point, 12 runs (38 atoms): from 15 s to 30 s (both of those: 24 k-points) on 16 vCPUs, summing to 4.7 min.", "r²SCAN+rVV10 relaxation in a fixed cell, 9 runs (38 atoms, 6 k-points, cell with vacuum): from 38 s (7 steps) to 1.8 min (5 steps) on 16 vCPUs, summing to 8.3 min.", "r²SCAN+rVV10 single point with band energies, 3 runs (38 atoms, 6 k-points, cell with vacuum): from 61 s (bands at 23 k-points) to 1.7 min (bands at 34 k-points) on 16 vCPUs, summing to 3.7 min.", "HSE06 single point with band energies, 2 runs (38 atoms): 56 s (2 k-points, bands at 2 k-points, cell with vacuum) and 58 s (9 k-points, bands at 5 k-points) on 32 vCPUs (AMD EPYC).", "Together these used 5.5 vCPU-hours."]}}